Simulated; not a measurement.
{"formula": "Ba2PbWO6", "space_group": "C2/m", "property": "spin–orbit splittings at the band edges", "method": {"name": "r²SCAN with spin–orbit coupling", "program": "dft", "known_error": "In our tests on 11 semiconductors with no atom heavier than tellurium, r²SCAN's split-off energies were typically 5% under the measured ones (in Carrier and Wei, arXiv:cond-mat/0403409), while its gaps are usually too narrow, and its spin splittings have had only one test against measurement (Sakano et al., arXiv:1205.3005)."}, "notes": ["The bands, and so the gap, were made self-consistent with spin–orbit coupling, with no atom moved.", "The crystal has an inversion, which with time reversal keeps every level twofold, so no band's spins are split.", "Coordinates of k are in the reciprocal axes of the conventional cell.", "The remaining notes are on the crystal's structure and ground state.", "The gap in r²SCAN is typically 20 to 30% too narrow, by our tests.", "With spin–orbit coupling a gap in r²SCAN is usually too narrow, so it needn't be nearer the real one than the gap without."], "structure": {"cell": {"a": 10.465, "b": 6.044, "c": 6.206, "beta": 124.64}, "sites": [["Ba", "4i", 0.2469, 0, 0.7383], ["Pb", "2a", 0, 0, 0], ["W", "2d", 0, 0.5, 0.5], ["O", "4i", 0.286, 0, 0.2031], ["O", "8j", 0.048, 0.2753, 0.3355]], "relaxed_in": "r²SCAN", "starting_structure": "a calculated one, made by putting other elements into a structure from the Materials Project or the Crystallography Open Database and relaxing it with the learned potential PET-OMat"}, "values": {"r²SCAN_gap_without_the_coupling_eV": 2.25, "r²SCAN_gap_with_the_coupling_eV": 1.96, "valence_top_at": "zone-boundary point k = (0.5, 0.5, 0)", "conduction_bottom_at": "zone-boundary point k = (1, 0, −0.5)", "valence_spin_splitting_meV": 0, "valence_spin_splitting_coefficient_α_eV_Å": 0, "conduction_spin_splitting_meV": 0, "conduction_spin_splitting_coefficient_α_eV_Å": 0}, "ground_state": {"method": "r²SCAN", "program": "dft", "energy_above_hull_meV_per_atom": 62, "magnetic_order": "none"}, "notes_on_the_results": {"notes": ["Without the coupling, the conduction edge at the zone-boundary point k = (1, 0, −0.5) has three levels within 750 meV. With it, the second pair of levels there lies 562 meV higher than the first, and the third 1.06 eV higher. The closest fit to one threefold level has a split-off energy of 632 meV. That doesn't count as a value, since levels so far apart may be unrelated, and fit by chance.", "Without the coupling, the valence edge isn't a threefold level that lies clear of the other bands, so it gets no split-off energy."]}, "run_times": {"this_property": ["r²SCAN+SOC single point with band energies (10 atoms, 60 k-points, with a search for the band edges over many further k-points): 26 s on 16 vCPUs (Intel Xeon)."]}}